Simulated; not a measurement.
{"formula": "HfNb3C4", "space_group": "Pm-3m", "property": "optical response and colour of a metal", "method": {"name": "r²SCAN", "program": "dft", "known_error": "In our tests on 21 metals, its reflectance near 633 nm missed the measured one by 4 percentage points in the median, but by 19 to 28 in copper, TiN and AuAl₂, and in an earlier test by 38 in VN."}, "notes": ["The spectrum is that of independent particles, without local fields or spin–orbit coupling. The free electrons' damping isn't calculated, but taken as 0.1 eV. The transitions between bands are smeared by 0.1 eV, and their lifetimes, which would smooth peaks and dips, are left out.", "A reflectance is a flat surface's at normal incidence, and the colour is that of its mirror reflection in daylight. They and ε are means over polarisations. The film is free-standing and has that mean ε, and the sunlight is AM1.5G. The sphere is far smaller than the wavelength, and a value for a range is a mean over photon energy. The dip is the lowest clear local minimum from 390 to 750 nm, and its place is only rough.", "The lowest plasmon is taken as the first energy at which ε₁ rises through zero with an ε₂ under 2, or under 5 if that zero is sharp. The strongest peak of energy loss can lie far higher. Over 8 eV ε₁ often grazes zero, so the plasmon can be many eV wide, and another zero could have counted. Its energy hasn't been tested against measurement."], "structure": {"cell": {"a": 4.518}, "sites": [["Hf", "1a", 0, 0, 0], ["Nb", "3c", 0, 0.5, 0.5], ["C", "1b", 0.5, 0.5, 0.5], ["C", "3d", 0.5, 0, 0]], "relaxed_in": "r²SCAN", "starting_structure": "a calculated one from the Alexandria database"}, "values": {"unscreened_plasma_energy_of_free_electrons_eV": 6.74, "lowest_plasmon_eV": 11.5, "interband_onset_eV": null, "reflectance_percent": {"450 nm": 35, "550 nm": 36, "633 nm": 43, "650 nm": 45}, "permittivity_at_633_nm": {"ε1": -0.68, "ε2": 9.7}, "dip_in_reflectance": {"wavelength_nm": 490, "reflectance_percent": 34}, "interband_ε2": {"0.5 eV": 37, "0.75 eV": 15, "1 eV": 12, "1.25 eV": 9.1, "1.5 eV": 8.5, "2 eV": 8.9, "3 eV": 9.9, "5 eV": 12}, "plasmonic_quality_−ε1/ε2_at_633_nm": 0.07, "colour_CIELAB": {"L*": 67, "a*": 6, "b*": 2, "C*": 6}, "sunlight_absorbed_by_an_opaque_piece_percent": 42, "daylight_through_a_10_nm_film_percent": 44, "absorption_of_a_small_sphere_in_water_um2_per_um3": {"400 to 700 nm": 18, "700 to 1350 nm": 8.6}, "mean_interband_ε2_from_800_to_2500_nm": 14}, "ground_state": {"method": "r²SCAN", "program": "dft", "energy_above_hull_meV_per_atom": 12, "magnetic_order": "none"}, "notes_on_the_results": {"notes": ["The mean ε₁ first rises through zero at 2.03 eV, but with an ε₂ of 9.4 that is too damped to count as a plasmon. The lowest zero that is sharp, or has little loss, is the plasmon at 11.50 eV.", "Up to 8 eV, the mean ε₂ of the transitions between bands has local peaks of 16 at 4.5 eV and 10 at 7.5 eV. It is already over 1 at 0.3 eV, the lowest energy that is looked at, so no onset is given. A clear window, in which it stays under 1 just above the plasmon, is looked for only where the plasmon lies under 5 eV.", "Between 0.5 and 5 eV, a small sphere of it in water absorbs with its most prominent peak at 2.04 eV, where its cross-section for each volume is 20 μm² per μm³ and ε is 0.15 + 9.3i. By 5 eV that cross-section has risen further, to 40. The sphere's plasmon needs ε₁ near −3.5 and a small ε₂."]}, "run_times": {"this_property": ["r²SCAN single point with independent-particle optics (8 atoms, 686 k-points, 51 empty bands): 2.3 min on 4 vCPUs (AMD EPYC)."]}}